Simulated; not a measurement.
{"step": "CCCHCHCC* → CCCHCCC* + H*", "face": "IrAl(110)", "about": "Part of a network of reactions for the thermal atomic layer deposition of IrAl on itself. The slab was cut from the crystal at rev-vdW-DF2's lattice (a = 3.006 Å), and is 6.5 Å thick, with its lowest 50% of atoms held and Al and Ir outermost. In rev-vdW-DF2 it had the lowest surface energy, by only 1 to 3%, of 8 endings of 5 low-index faces that aren't polar, each in its smallest cell, at chemical potentials midway between those of the film's equilibria with its two neighbouring solids. In rev-vdW-DF2's tests of this slab with Cl, CO and an adatom, a finer k-mesh than the energies' moved an energy of adsorption by up to 0.04 eV (2.2%), a wider cell (where the site was the same) by 0.02 eV (1.0%), and more held layers by 0.08 eV (4.1%), where the percentages are of those energies' mean size.", "method": "Plane-wave PAW DFT in our DFT code. rev-vdW-DF2 made the structures and vibrations, from starts that learned potentials proposed, and r²SCAN+rVV10, optB88-vdW and RPBE are single points on those structures. optB88-vdW is close kin to rev-vdW-DF2, so their agreement shows little, and RPBE has no dispersion, so it binds large fragments too weakly. A star marks what is adsorbed. Each fragment is alone in its cell on a clean face, where a film that grows is crowded and rough. Energies are electronic, with no zero-point energy unless they say so. The slab is Al32Ir32, with its lowest 32 atoms held, in a cell of 1.02 nm² by 25 Å, with a dipole correction. Its k-mesh is 2×2 shifted for structures and 3×3 for energies, which are extrapolated from a Gaussian smearing of 0.2 eV. Each energy had a search for lower electronic states. rev-vdW-DF2's also tested for a magnet, and the other methods have spin only where it found one. Wavenumbers are with the slab held still, so by the reduced mass the stretch of a bond to one of its atoms is too low, by up to about half where that atom is much the lighter. Reactants and products are each at their lowest found, and apart, from runs that aren't among those timed here. Atoms count as bonded within 1.22 times the sum of their covalent radii plus 0.1 Å, and hollows of different stacking aren't told apart.", "search": "The learned potential PET-MAD began 18 scans and 40 guesses with the bonds half made, and refined the lowest, which it also tried at 24 other places. Another learned potential climbed from 32 copies of the lowest tops. DFT tried 4 of the lowest paths, and a lower one may exist. Moves between sites and conformers are taken to be faster than the step. One calculator jumped between all these structures, which is the likely cause of any warning on its trajectory's energy.", "known_errors": ["Against 15 barriers of small molecules on Ru, Rh, Ir and NiAl, derived from measurements (three are those of functionals that match molecular beams, one of them RPBE), the mean absolute error was 0.41 eV (46% of the mean size) in rev-vdW-DF2, 0.50 (55%) in r²SCAN+rVV10, 0.35 (39%) in optB88-vdW and 0.16 (18%) in RPBE. On average rev-vdW-DF2 put the 7 from the gas 0.56 eV (77%) too low, the 5 splittings on the surface 0.29 eV (31%) too low and the 3 recombinations 0.28 eV (22%) too high. In rev-vdW-DF2, 29 differences between them of over 0.2 eV (0.87 on average) were 58% off, and 86% had the right sign. So rev-vdW-DF2 missed our pass mark (0.2 eV and 25%, with differences under 50% off and 85% right in sign). RPBE met it. Trends between faces are barely tested. No measured case had a halogen, a precursor or a large ligand, or was on Mo or a silicide.", "A random 162 steps were searched again on PET-MAD alone, about three times as hard and from another seed. In rev-vdW-DF2 its top was over 0.1 eV lower (about 14% of a typical barrier) in 24, and that much higher in 11. Only 10 of the lower ones were converged saddles that lead to the products, and those were at most 0.5 eV lower.", "As a test of the program alone, VASP made r²SCAN+rVV10 single points on the same structures for 1099 steps of smaller fragments without spin. Its barriers differed from our DFT code's by a mean 0.004 eV (0.6% of their mean size), and by at most 0.03."], "outcome": "The top is a saddle that was converged on DFT's forces, with a negative curvature along its mode. DFT relaxations from its two sides gave the structures before and after it. Those could stop at 0.05 eV/Å, so either may be a shelf and no true minimum.", "top_above_the_reactants_eV": {"rev-vdW-DF2": 2.06, "r²SCAN+rVV10": 2.16, "optB88-vdW": 2.07, "RPBE": 2.2, "range": "0.14 eV, 7% of their mean size (0.10 eV without RPBE)"}, "reaction_energy_eV": {"rev-vdW-DF2": 0.93, "r²SCAN+rVV10": 1.01, "optB88-vdW": 0.92, "RPBE": 0.93, "range": "0.09 eV, 9% of their mean size (0.09 eV without RPBE)", "signs": "agree"}, "rates": {"about": "By transition-state theory, at kT/h over the highest in free energy of the top and the two sides, with no tunnelling, diffusion or count of equivalent paths. Where two fragments meet, a constant is per site, and is to be multiplied by both coverages. The adsorbate's atoms vibrate harmonically on a rigid slab, with imaginary modes and those under 50 cm⁻¹ raised to that, which understates the entropy of what is loosely bound.", "°C": [200, 300, 400], "forward": {"rev-vdW-DF2_zero_point_change_to_the_top_eV": -0.19, "rev-vdW-DF2_prefactor_over_the_top_at_300_°C_per_s": "4.3e+13", "log10_rate_constant_per_s": {"rev-vdW-DF2": [-6.4, -2.8, -0.3], "r²SCAN+rVV10": [-7.5, -3.7, -1.0], "optB88-vdW": [-6.5, -2.9, -0.3], "RPBE": [-7.9, -4.1, -1.3], "range": [1.5, 1.3, 1.0], "range_without_RPBE": [1.1, 0.9, 0.7]}}, "backward": {"rev-vdW-DF2_zero_point_change_to_the_top_eV": -0.02, "rev-vdW-DF2_prefactor_over_the_top_at_300_°C_per_s": "3.0e+12", "log10_rate_constant_per_s": {"rev-vdW-DF2": [0.7, 2.8, 4.2], "r²SCAN+rVV10": [0.5, 2.6, 4.1], "optB88-vdW": [0.4, 2.5, 4.0], "RPBE": [-0.8, 1.5, 3.1], "range": [1.5, 1.3, 1.1], "range_without_RPBE": [0.3, 0.3, 0.2]}}}, "in_rev-vdW-DF2": {"apart": {"CCCHCHCC*": "C to 2 Al and 1 Ir (×4)", "CCCHCCC*": "C to 2 Al and 1 Ir (×3); C to 1 Ir", "H*": "H to 1 Ir"}, "along_the_path": {"before": {"eV_against_the_top_on_the_structures_mesh": -0.69, "parting_C3–H4_Å": 1.1, "bonded": "C to 2 Al and 1 Ir; C to 1 Al and 1 Ir; C to 1 Ir; C to 1 Al; C to 1 Al and 2 Ir"}, "top": {"eV_against_the_top_on_the_structures_mesh": 0.0, "parting_C3–H4_Å": 1.51, "bonded": "C to 2 Al and 1 Ir; C to 1 Al and 1 Ir (×2); H to 1 Ir; C to 1 Al; C to 1 Al and 2 Ir"}, "after": {"eV_against_the_top_on_the_structures_mesh": -0.42, "parting_C3–H4_Å": 2.42, "bonded": "C to 2 Al and 1 Ir; C to 1 Al and 1 Ir (×3); H to 1 Ir; C to 1 Al and 2 Ir"}}, "at_the_top": {"bonds_to_the_slab_Å": {"C1–Al(s)": [1.97, 2.42], "C1–Ir(s)": [2.26], "C2–Ir(s)": [2.21], "C2–Al(s)": [2.35], "C3–Ir(s)": [2.15], "C3–Al(s)": [2.43], "H4–Ir(s)": [1.68], "C7–Al(s)": [2.3], "C8–Ir(s)": [1.98, 2.33], "C8–Al(s)": [2.15]}, "own_bonds_Å": {"C1–C2": 1.31, "C2–C3": 1.42, "C3–C5": 1.41, "C5–H6": 1.1, "C5–C7": 1.38, "C7–C8": 1.29}, "bader_charge_e": -1.99, "bader_charges_e": {"C1": -0.72, "C2": -0.36, "C3": -0.21, "H4": 0.02, "C5": 0.08, "H6": 0.08, "C7": -0.43, "C8": -0.44}, "work_function_eV": {"clean": 5.22, "with_it": 4.7}, "d_band_centre_of_the_bonded_atoms_when_clean_eV": -1.69, "largest_move_of_a_slab_atom_Å": 0.26, "wavenumbers_cm-1": "883i 91 186 213 247 288 302 346 390 402 438 478 506 589 670 735 996 1058 1189 1352 1633 1799 1824 3033", "structure_Å": "C1 0.00 0.00 1.35; C2 1.17 0.54 1.60; C3 1.90 1.74 1.69; H4 3.39 1.53 1.56; C5 1.39 2.83 2.44; H6 0.76 2.63 3.31; C7 1.37 4.09 1.86; C8 1.18 5.21 1.25; Al(s) -1.32 -0.79 0.12; Al(s) 0.38 1.82 -0.20; Ir(s) 1.50 -0.74 -0.18; Ir(s) 3.10 1.73 -0.09; Al(s) 2.45 4.20 -0.16; Ir(s) 1.27 6.62 -0.15; Ir(s) -0.41 4.30 -0.20"}}, "run_times": ["a search for a fragment's poses with the learned potential PET-MAD (72 atoms): 946 s on 16 vCPUs (Intel Xeon).", "a search for a step's saddles with the learned potential PET-MAD (72 atoms): 549 s on 16 vCPUs (AMD EPYC).", "rev-vdW-DF2 search for a saddle and its ends in our DFT code, with the learned potential PET-MAD choosing the steps, 2 runs (72 atoms): 269 to 523 s each on 16 vCPUs (AMD EPYC).", "rev-vdW-DF2 relaxation of a slab in our DFT code (64 atoms): 18 s on 16 vCPUs (AMD EPYC).", "rev-vdW-DF2 single point on a slab in our DFT code, with a search for lower electronic states, 3 runs (64 to 72 atoms): 13 to 178 s each on 16 vCPUs (AMD EPYC).", "r²SCAN+rVV10 single point on a slab in our DFT code, with a search for lower electronic states, 2 runs (64 to 72 atoms): 79 to 94 s each on 16 vCPUs (AMD EPYC).", "optB88-vdW single point on a slab in our DFT code, with a search for lower electronic states, 2 runs (64 to 72 atoms): 30 to 58 s each on 16 vCPUs (AMD EPYC, Intel Xeon).", "RPBE single point on a slab in our DFT code, with a search for lower electronic states, 2 runs (64 to 72 atoms): 19 to 24 s each on 16 vCPUs (AMD EPYC).", "searches for saddles and their ends with a learned potential, and not DFT (72 atoms): 10 s on one shared H100.", "rev-vdW-DF2 force constants of an adsorbate by finite differences in our DFT code, 2 runs (72 atoms): 267 to 397 s each on 16 vCPUs (AMD EPYC)."]}